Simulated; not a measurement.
{"material": "amorphous AlPO₄ on GaN", "family": "amorphous insulators on GaN and silicon carbide", "design": {"channel": "GaN", "host": "Al", "guest": "P", "share": 0.5, "nitrogen": 0}, "what": "one cell of amorphous AlPO₄", "formula": "Al19O76P19", "method": "Quenched from the melt with the learned potential PET-MAD, which also gave the vibrations, and relaxed with its cell in r²SCAN (our DFT code). The gap with vibrations is from one snapshot, so its difference from the gap at rest is noisy. A gap is at Γ. It passes over one filled level for every 20 anions, and up to as many empty ones that are spread over fewer than ten atoms. The optical permittivity is from r²SCAN in VASP.", "check_against_measurements": {"summary": "Barriers for holes were compared with 18 photoemission values from three groups, mostly of simple oxides on GaN. A change of insulator within one group's values was 0.63 eV off, against 1.03 eV for predicting no change, but among the metal oxides alone it was hardly better than predicting no change. Barriers for electrons failed the same check (1.6 eV off, no better than no change), and oxynitrides, the interface's own dipole and the other properties are unchecked.", "properties": {"barrier for holes": {"bar": "missed, with an error in a change of 0.63 eV, where 0.5 was allowed and predicting no change gives 1.03", "least_change_taken_as_resolved": "0.65 eV"}}, "failed": {"barrier for electrons": "an error in a change of 1.63 eV, against a bar of 0.50 and 1.60 for predicting no change"}}, "known_limit": "Against 12 measured cases on GaN and SiC, ten of this method's conduction edges were within about 0.8 eV, as often high as low. MgO's was about 3 eV too low, and that of an oxide of Al and Ti 1.5 eV too high. So a change in the barrier for electrons between insulators was no better than predicting none.", "caveats": ["By our own rule, a cell is partly crystallised if its cations' strongest Bragg peak is over half a perfect crystal's. Glassy ones have 0.15 to 0.4 of it, and some lie between.", "The hybrid's gaps of these glasses can miss those of real films by about 2 eV either way. Silica's is 9.9 eV against a measured 8.9 (Afanas'ev and Stesmans, 2000), and MgO's barriers on GaN are 2.3 eV for holes and 0.1 for electrons, against a measured 1.2 and 2.8 (Supardan and colleagues, 2019)."], "quench_ps": 13.8, "partly_crystallised": false, "density_g_cm3": 2.072, "optical_permittivity_zz": 2.01, "gap_ev": {"r2scan": 5.196, "hse06": 6.287, "dielectric_dependent_pbe0": 9.6, "dielectric_dependent_pbe0_with_vibrations": 9.065}, "cations": {"Al": {"anions_around": 4.105, "median_bond_angstrom": 1.769}, "P": {"anions_around": 4.0, "median_bond_angstrom": 1.525}}, "largest_force_left_ev_angstrom": 0.026, "structure_from_learned_potential": {"lattice_angstrom": [[12.302, 0.0, 0.0], [0.0, 12.302, 0.0], [0.0, 0.0, 12.302]], "sites_fractional": [["O", 0.2015, 0.3989, 0.5437], ["O", 0.3215, 0.0822, 0.5044], ["O", 0.5297, 0.9024, 0.0228], ["O", 0.6024, 0.4555, 0.9342], ["P", 0.4574, 0.8919, 0.7268], ["P", 0.9242, 0.6486, 0.3332], ["Al", 0.54, 0.7488, 0.5553], ["P", 0.1805, 0.3297, 0.2221], ["O", 0.479, 0.1584, 0.1242], ["O", 0.9506, 0.3433, 0.698], ["O", 0.9506, 0.9929, 0.614], ["P", 0.9675, 0.0143, 0.0988], ["O", 0.8889, 0.1473, 0.7635], ["O", 0.6678, 0.592, 0.1938], ["O", 0.0907, 0.0147, 0.7649], ["P", 0.8078, 0.8447, 0.7954], ["Al", 0.0318, 0.7433, 0.7835], ["O", 0.4094, 0.7651, 0.1765], ["O", 0.049, 0.5464, 0.5257], ["Al", 0.1887, 0.5407, 0.4989], ["O", 0.3896, 0.1242, 0.3], ["Al", 0.2072, 0.9577, 0.0975], ["O", 0.9288, 0.1317, 0.111], ["Al", 0.6581, 0.6703, 0.083], ["O", 0.5379, 0.2931, 0.8197], ["O", 0.2776, 0.4842, 0.393], ["Al", 0.0271, 0.2217, 0.0582], ["O", 0.0993, 0.1702, 0.9541], ["O", 0.5168, 0.982, 0.2231], ["O", 0.1855, 0.9883, 0.3742], ["O", 0.7316, 0.6069, 0.9721], ["O", 0.3554, 0.2912, 0.4573], ["O", 0.9293, 0.8355, 0.8151], ["Al", 0.8202, 0.0612, 0.6572], ["O", 0.9159, 0.7367, 0.0493], ["O", 0.7991, 0.4134, 0.1392], ["O", 0.2134, 0.8265, 0.1574], ["O", 0.7148, 0.5337, 0.7799], ["O", 0.052, 0.1705, 0.6377], ["P", 0.056, 0.0449, 0.6502], ["P", 0.9843, 0.6438, 0.0064], ["P", 0.5859, 0.9934, 0.5552], ["O", 0.8924, 0.9392, 0.1627], ["O", 0.6753, 0.4006, 0.3362], ["O", 0.9728, 0.982, 0.9785], ["O", 0.4998, 0.9904, 0.6558], ["O", 0.509, 0.357, 0.2303], ["O", 0.2935, 0.3164, 0.1755], ["P", 0.8692, 0.4239, 0.0399], ["O", 0.0408, 0.6257, 0.2955], ["P", 0.5986, 0.3074, 0.3051], ["Al", 0.6073, 0.8311, 0.9238], ["O", 0.3312, 0.782, 0.9572], ["O", 0.2856, 0.7907, 0.3379], ["O", 0.5482, 0.2531, 0.4023], ["O", 0.8539, 0.1898, 0.5812], ["O", 0.5537, 0.7091, 0.9931], ["P", 0.2627, 0.3668, 0.4395], ["Al", 0.0838, 0.0418, 0.9038], ["O", 0.7717, 0.7486, 0.7239], ["P", 0.7094, 0.5106, 0.899], ["P", 0.4273, 0.0647, 0.1997], ["O", 0.3316, 0.017, 0.1379], ["Al", 0.7346, 0.6243, 0.6657], ["O", 0.6262, 0.6459, 0.5835], ["O", 0.9949, 0.6396, 0.885], ["O", 0.8747, 0.7428, 0.2725], ["P", 0.9286, 0.2291, 0.674], ["O", 0.1372, 0.4434, 0.1985], ["O", 0.1946, 0.9584, 0.9544], ["O", 0.1602, 0.7839, 0.7976], ["P", 0.5521, 0.3286, 0.9313], ["Al", 0.6383, 0.1706, 0.1078], ["O", 0.8554, 0.5467, 0.3261], ["O", 0.4491, 0.347, 0.0017], ["Al", 0.7421, 0.4919, 0.2521], ["O", 0.6915, 0.046, 0.0917], ["O", 0.6349, 0.2671, 0.0041], ["O", 0.6902, 0.047, 0.588], ["O", 0.0926, 0.6359, 0.0653], ["Al", 0.8453, 0.8096, 0.1504], ["Al", 0.6193, 0.9357, 0.1291], ["P", 0.9599, 0.6234, 0.5638], ["Al", 0.2552, 0.8562, 0.8672], ["Al", 0.1297, 0.5826, 0.1917], ["Al", 0.432, 0.1625, 0.4338], ["O", 0.3517, 0.925, 0.7785], ["O", 0.8037, 0.4256, 0.9296], ["O", 0.0837, 0.0066, 0.1464], ["O", 0.6019, 0.8745, 0.5217], ["Al", 0.4394, 0.7877, 0.037], ["O", 0.1837, 0.3107, 0.35], ["O", 0.9244, 0.538, 0.0509], ["P", 0.2929, 0.754, 0.2157], ["O", 0.5501, 0.8705, 0.8052], ["O", 0.2945, 0.8761, 0.5145], ["O", 0.5265, 0.0576, 0.47], ["O", 0.9558, 0.3414, 0.0264], ["O", 0.4472, 0.7895, 0.6584], ["Al", 0.4262, 0.3, 0.1324], ["O", 0.1529, 0.9998, 0.5796], ["O", 0.778, 0.9525, 0.7468], ["O", 0.258, 0.6358, 0.2138], ["O", 0.2368, 0.6777, 0.5028], ["P", 0.3145, 0.7644, 0.4593], ["O", 0.0048, 0.7003, 0.6478], ["O", 0.7464, 0.833, 0.9059], ["P", 0.2361, 0.9975, 0.4809], ["O", 0.854, 0.5725, 0.5988], ["O", 0.4312, 0.7272, 0.4599], ["O", 0.702, 0.8087, 0.1298], ["O", 0.6637, 0.2261, 0.2353], ["O", 0.1023, 0.248, 0.1784], ["O", 0.9318, 0.691, 0.4545]]}, "structure_after_r2scan": {"lattice_angstrom": [[12.347, 0.086, 0.31], [0.086, 12.347, 0.238], [0.31, 0.238, 12.193]], "sites_fractional": [["O", 0.1971, 0.391, 0.5548], ["O", 0.3242, 0.0674, 0.5149], ["O", 0.5255, 0.9034, 0.0222], ["O", 0.6141, 0.47, 0.9643], ["P", 0.4607, 0.8804, 0.722], ["P", 0.9119, 0.6522, 0.3416], ["Al", 0.5479, 0.7368, 0.551], ["P", 0.1743, 0.3347, 0.2307], ["O", 0.4757, 0.1655, 0.1272], ["O", 0.945, 0.3215, 0.535], ["O", 0.96, 0.9733, 0.6207], ["P", 0.9653, 0.0191, 0.1034], ["O", 0.8651, 0.1714, 0.6776], ["O", 0.6667, 0.5929, 0.2052], ["O", 0.0814, 0.0426, 0.7651], ["P", 0.8065, 0.8526, 0.7896], ["Al", 0.0314, 0.7521, 0.7842], ["O", 0.4078, 0.759, 0.1816], ["O", 0.056, 0.554, 0.5281], ["Al", 0.1949, 0.5332, 0.5098], ["O", 0.3788, 0.1248, 0.3028], ["Al", 0.2063, 0.9626, 0.101], ["O", 0.9289, 0.1369, 0.1176], ["Al", 0.6571, 0.6762, 0.0946], ["O", 0.5557, 0.3346, 0.825], ["O", 0.2773, 0.4758, 0.3974], ["Al", 0.0318, 0.2266, 0.0681], ["O", 0.1049, 0.1749, 0.9614], ["O", 0.5017, 0.9808, 0.2208], ["O", 0.1963, 0.9768, 0.3852], ["O", 0.7418, 0.6201, 0.9843], ["O", 0.3424, 0.2768, 0.4581], ["O", 0.9262, 0.8431, 0.8114], ["Al", 0.8229, 0.046, 0.617], ["O", 0.9141, 0.7438, 0.059], ["O", 0.8041, 0.4161, 0.1551], ["O", 0.2172, 0.8344, 0.171], ["O", 0.7201, 0.544, 0.7961], ["O", 0.0548, 0.1522, 0.5889], ["P", 0.0583, 0.0372, 0.6445], ["P", 0.9845, 0.653, 0.0138], ["P", 0.5873, 0.9797, 0.5355], ["O", 0.8859, 0.9438, 0.167], ["O", 0.667, 0.3945, 0.3448], ["O", 0.9747, 0.9923, 0.9814], ["O", 0.5063, 0.9767, 0.6449], ["O", 0.5041, 0.3569, 0.24], ["O", 0.2897, 0.3257, 0.1829], ["P", 0.8772, 0.4318, 0.0542], ["O", 0.0264, 0.6319, 0.293], ["P", 0.5927, 0.3042, 0.3122], ["Al", 0.6062, 0.8326, 0.9236], ["O", 0.3313, 0.7834, 0.9627], ["O", 0.2847, 0.7744, 0.3495], ["O", 0.54, 0.2457, 0.4111], ["O", 0.8782, 0.1265, 0.4918], ["O", 0.5566, 0.7108, 0.0005], ["P", 0.2545, 0.3586, 0.446], ["Al", 0.0899, 0.0513, 0.9063], ["O", 0.7728, 0.7554, 0.7241], ["P", 0.7192, 0.5237, 0.9172], ["P", 0.4173, 0.0695, 0.1999], ["O", 0.3234, 0.0316, 0.1359], ["Al", 0.7414, 0.6286, 0.6746], ["O", 0.6395, 0.6415, 0.5871], ["O", 0.9923, 0.6482, 0.8908], ["O", 0.8578, 0.7476, 0.2846], ["P", 0.9268, 0.2081, 0.5672], ["O", 0.1287, 0.4479, 0.2067], ["O", 0.1972, 0.9627, 0.9555], ["O", 0.156, 0.7948, 0.8061], ["P", 0.5608, 0.3491, 0.942], ["Al", 0.635, 0.1736, 0.1121], ["O", 0.8443, 0.5506, 0.3423], ["O", 0.4532, 0.3611, 0.0112], ["Al", 0.7392, 0.4925, 0.267], ["O", 0.6836, 0.0481, 0.0925], ["O", 0.6369, 0.2737, 0.008], ["O", 0.6916, 0.0317, 0.5594], ["O", 0.0939, 0.6461, 0.0657], ["Al", 0.8373, 0.8162, 0.1589], ["Al", 0.61, 0.9377, 0.1274], ["P", 0.9663, 0.6284, 0.5714], ["Al", 0.2552, 0.8561, 0.8715], ["Al", 0.1226, 0.5872, 0.1946], ["Al", 0.4255, 0.1527, 0.4354], ["O", 0.3528, 0.9163, 0.7714], ["O", 0.8154, 0.4392, 0.9436], ["O", 0.0788, 0.005, 0.1509], ["O", 0.6045, 0.8618, 0.5042], ["Al", 0.4377, 0.7865, 0.0401], ["O", 0.1731, 0.3118, 0.3595], ["O", 0.9297, 0.545, 0.0662], ["P", 0.2902, 0.7514, 0.2238], ["O", 0.5473, 0.8602, 0.8039], ["O", 0.3066, 0.8615, 0.5211], ["O", 0.524, 0.0435, 0.453], ["O", 0.9648, 0.3502, 0.0354], ["O", 0.4554, 0.7774, 0.6585], ["Al", 0.424, 0.3073, 0.1421], ["O", 0.1617, 0.9749, 0.5953], ["O", 0.7768, 0.9585, 0.7329], ["O", 0.2495, 0.637, 0.217], ["O", 0.2515, 0.6631, 0.5233], ["P", 0.324, 0.7503, 0.4678], ["O", 0.0116, 0.7071, 0.6487], ["O", 0.7434, 0.8453, 0.9032], ["P", 0.2444, 0.9812, 0.4914], ["O", 0.8664, 0.5729, 0.6204], ["O", 0.4413, 0.7149, 0.4591], ["O", 0.6956, 0.8133, 0.1351], ["O", 0.6584, 0.2253, 0.2391], ["O", 0.1029, 0.2517, 0.1865], ["O", 0.9263, 0.6923, 0.4624]]}, "run_times": ["r²SCAN and HSE06 on the channel's crystal in our DFT code (4 atoms): 11 s on 16 vCPUs (Intel Xeon).", "melt, quench and vibrations of the glass with PET-MAD, 6 runs (114 atoms): 1,860 to 2,666 s each on 4 vCPUs (AMD EPYC, Intel Xeon).", "r²SCAN relaxation of the glass in our DFT code, 6 runs (114 atoms): 264 to 468 s each on 16 vCPUs (AMD EPYC, Intel Xeon).", "levels of the glass in our DFT code, once with HSE06 and twice with dielectric-dependent PBE0, 6 runs (114 atoms): 201 to 422 s each on 16 vCPUs (AMD EPYC).", "melt and quench of the insulator on the channel with PET-MAD, 10 runs (297 atoms): 1,258 to 1,915 s each on 16 vCPUs (AMD EPYC).", "r²SCAN relaxation of the stack in our DFT code, 10 runs (387 atoms): 338 to 1,121 s each on 16 vCPUs (AMD EPYC, Intel Xeon)."]}